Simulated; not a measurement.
{"series": "H₂ splitting across Se–Se in amorphous films", "what_changes": "the film", "about": "These values are gathered from the members' own records, and the series may have further members that aren't given here. A pair of members is compared in the methods that have both. The methods disagree on it if two put it in opposite orders, each by more than any stated margin, and it's otherwise too close to tell if one is within that margin. Signs are counted likewise. A percentage is null where the mean size is within the margin. Agreement between methods doesn't show that they're right.", "quantities": [{"quantity": "the lowest top over the free gas, in eV", "methods_and_checks": ["Plane-wave PAW DFT in VASP 6.6.1, at Γ, in periodic amorphous cells with no surface, which a learned potential quenched or annealed and DFT relaxed. The learned potential PET-MAD searched the bonds, and r²SCAN+rVV10 repeated a few. The other methods are single points at its structures. A molecule H–Y splits across a bond M–X, to give M–Y and X–H. It reacts, with no second one to help it, and energies have no zero-point term. A top is a path's highest saddle, and its barrier counts from the lowest minimum found before it, inside the film. A lowest value is among the few bonds that DFT repeated, and a typical one is a mean over about three near the potential's median. Energies over the free gas include the strain of making room in a cell of fixed volume, which a surface would spare, and which can outweigh the bonds' own energies in a dense film or for a large molecule. At a metal, Y usually ends among several cations, of which M is only one and needn't be the nearest, so a film's different bonds can give much the same products. In a silicate X may have no second Si, so that the reaction there cuts no bridge between two Si. These reactions missed our thin check against measurements: the lowest energies of reaction were about 1.1 eV (530%) too low, the measured ones lay between our lowest and typical ones, and one of three orders was wrong. In small molecules all four functionals put such tops about 0.2 eV (15%) under CCSD(T)'s, so their agreement doesn't bound the error. A typical value is also unsure by about 0.2 eV (11 to 27%), from the choice of bonds. In films with a metal, a harder search moved values by up to 0.4 eV (about half their size), and a large molecule's typical ones by far more."], "members": [{"member": "amorphous As₂Se₃", "r²SCAN+rVV10": 1.32, "r²SCAN": 1.42, "rev-vdW-DF2": 1.2, "PBE0-D3(BJ)": 1.31}, {"member": "amorphous GeSe₂", "note": "The path's stretches weren't all joined by saddles' own descents, so it may have a further hump.", "r²SCAN+rVV10": 0.87, "r²SCAN": 0.96, "rev-vdW-DF2": 0.85, "PBE0-D3(BJ)": 1.12}], "agreement": {"margin": 0.1, "all methods": {"on_each_member's_sign": {"agree": 2, "disagree": 0}, "on_each_pair's_order": {"agree": 1, "disagree": 0}}, "r²SCAN against r²SCAN+rVV10": {"on_each_member's_sign": {"agree": 2, "disagree": 0}, "on_each_pair's_order": {"agree": 1, "disagree": 0}, "mean_difference": 0.095, "mean_absolute_difference_as_percent_of_the_mean_size": 8.7, "mean_absolute_difference_in_changes_between_members_as_percent_of_their_mean_size": 2.2}, "rev-vdW-DF2 against r²SCAN+rVV10": {"on_each_member's_sign": {"agree": 2, "disagree": 0}, "on_each_pair's_order": {"agree": 1, "disagree": 0}, "mean_difference": -0.07, "mean_absolute_difference_as_percent_of_the_mean_size": 6.4, "mean_absolute_difference_in_changes_between_members_as_percent_of_their_mean_size": 22.2}, "PBE0-D3(BJ) against r²SCAN+rVV10": {"on_each_member's_sign": {"agree": 2, "disagree": 0}, "on_each_pair's_order": {"agree": 1, "disagree": 0}, "mean_difference": 0.12, "mean_absolute_difference_as_percent_of_the_mean_size": 11.9, "mean_absolute_difference_in_changes_between_members_as_percent_of_their_mean_size": 57.8}}}, {"quantity": "the barrier at the bond with the lowest top, in eV", "methods_and_checks": ["Plane-wave PAW DFT in VASP 6.6.1, at Γ, in periodic amorphous cells with no surface, which a learned potential quenched or annealed and DFT relaxed. The learned potential PET-MAD searched the bonds, and r²SCAN+rVV10 repeated a few. The other methods are single points at its structures. A molecule H–Y splits across a bond M–X, to give M–Y and X–H. It reacts, with no second one to help it, and energies have no zero-point term. A top is a path's highest saddle, and its barrier counts from the lowest minimum found before it, inside the film. A lowest value is among the few bonds that DFT repeated, and a typical one is a mean over about three near the potential's median. Energies over the free gas include the strain of making room in a cell of fixed volume, which a surface would spare, and which can outweigh the bonds' own energies in a dense film or for a large molecule. At a metal, Y usually ends among several cations, of which M is only one and needn't be the nearest, so a film's different bonds can give much the same products. In a silicate X may have no second Si, so that the reaction there cuts no bridge between two Si. These reactions missed our thin check against measurements: the lowest energies of reaction were about 1.1 eV (530%) too low, the measured ones lay between our lowest and typical ones, and one of three orders was wrong. In small molecules all four functionals put such tops about 0.2 eV (15%) under CCSD(T)'s, so their agreement doesn't bound the error. A typical value is also unsure by about 0.2 eV (11 to 27%), from the choice of bonds. In films with a metal, a harder search moved values by up to 0.4 eV (about half their size), and a large molecule's typical ones by far more."], "members": [{"member": "amorphous As₂Se₃", "r²SCAN+rVV10": 1.27, "r²SCAN": 1.27, "rev-vdW-DF2": 1.14, "PBE0-D3(BJ)": 1.35}, {"member": "amorphous GeSe₂", "note": "The path's stretches weren't all joined by saddles' own descents, so it may have a further hump.", "r²SCAN+rVV10": 0.97, "r²SCAN": 0.99, "rev-vdW-DF2": 0.96, "PBE0-D3(BJ)": 1.26}], "agreement": {"margin": 0.1, "all methods": {"on_each_member's_sign": {"agree": 2, "disagree": 0}, "on_each_pair's_order": {"agree": 0, "disagree": 0, "too_close_to_tell": 1}}, "r²SCAN against r²SCAN+rVV10": {"on_each_member's_sign": {"agree": 2, "disagree": 0}, "on_each_pair's_order": {"agree": 1, "disagree": 0}, "mean_difference": 0.01, "mean_absolute_difference_as_percent_of_the_mean_size": 0.9, "mean_absolute_difference_in_changes_between_members_as_percent_of_their_mean_size": 6.7}, "rev-vdW-DF2 against r²SCAN+rVV10": {"on_each_member's_sign": {"agree": 2, "disagree": 0}, "on_each_pair's_order": {"agree": 1, "disagree": 0}, "mean_difference": -0.07, "mean_absolute_difference_as_percent_of_the_mean_size": 6.3, "mean_absolute_difference_in_changes_between_members_as_percent_of_their_mean_size": 40.0}, "PBE0-D3(BJ) against r²SCAN+rVV10": {"on_each_member's_sign": {"agree": 2, "disagree": 0}, "on_each_pair's_order": {"agree": 0, "disagree": 0, "too_close_to_tell": 1}, "mean_difference": 0.185, "mean_absolute_difference_as_percent_of_the_mean_size": 16.5, "mean_absolute_difference_in_changes_between_members_as_percent_of_their_mean_size": 70.0}}}, {"quantity": "the lowest energy of reaction, in eV", "methods_and_checks": ["Plane-wave PAW DFT in VASP 6.6.1, at Γ, in periodic amorphous cells with no surface, which a learned potential quenched or annealed and DFT relaxed. The learned potential PET-MAD searched the bonds, and r²SCAN+rVV10 repeated a few. The other methods are single points at its structures. A molecule H–Y splits across a bond M–X, to give M–Y and X–H. It reacts, with no second one to help it, and energies have no zero-point term. A top is a path's highest saddle, and its barrier counts from the lowest minimum found before it, inside the film. A lowest value is among the few bonds that DFT repeated, and a typical one is a mean over about three near the potential's median. Energies over the free gas include the strain of making room in a cell of fixed volume, which a surface would spare, and which can outweigh the bonds' own energies in a dense film or for a large molecule. At a metal, Y usually ends among several cations, of which M is only one and needn't be the nearest, so a film's different bonds can give much the same products. In a silicate X may have no second Si, so that the reaction there cuts no bridge between two Si. These reactions missed our thin check against measurements: the lowest energies of reaction were about 1.1 eV (530%) too low, the measured ones lay between our lowest and typical ones, and one of three orders was wrong. In small molecules all four functionals put such tops about 0.2 eV (15%) under CCSD(T)'s, so their agreement doesn't bound the error. A typical value is also unsure by about 0.2 eV (11 to 27%), from the choice of bonds. In films with a metal, a harder search moved values by up to 0.4 eV (about half their size), and a large molecule's typical ones by far more."], "members": [{"member": "amorphous As₂Se₃", "r²SCAN+rVV10": 0.0, "r²SCAN": 0.1, "rev-vdW-DF2": 0.11, "PBE0-D3(BJ)": -0.11}, {"member": "amorphous GeSe₂", "r²SCAN+rVV10": -0.31, "r²SCAN": -0.23, "rev-vdW-DF2": -0.1, "PBE0-D3(BJ)": -0.41}], "agreement": {"margin": 0.1, "all methods": {"on_each_member's_sign": {"agree": 0, "disagree": 1, "too_close_to_tell": 1}, "on_each_pair's_order": {"agree": 1, "disagree": 0}}, "r²SCAN against r²SCAN+rVV10": {"on_each_member's_sign": {"agree": 1, "disagree": 0, "too_close_to_tell": 1}, "on_each_pair's_order": {"agree": 1, "disagree": 0}, "mean_difference": 0.09, "mean_absolute_difference_as_percent_of_the_mean_size": 58.1, "mean_absolute_difference_in_changes_between_members_as_percent_of_their_mean_size": 6.5}, "rev-vdW-DF2 against r²SCAN+rVV10": {"on_each_member's_sign": {"agree": 0, "disagree": 0, "too_close_to_tell": 2}, "on_each_pair's_order": {"agree": 1, "disagree": 0}, "mean_difference": 0.16, "mean_absolute_difference_as_percent_of_the_mean_size": 103.2, "mean_absolute_difference_in_changes_between_members_as_percent_of_their_mean_size": 32.3}, "PBE0-D3(BJ) against r²SCAN+rVV10": {"on_each_member's_sign": {"agree": 1, "disagree": 0, "too_close_to_tell": 1}, "on_each_pair's_order": {"agree": 1, "disagree": 0}, "mean_difference": -0.105, "mean_absolute_difference_as_percent_of_the_mean_size": 67.7, "mean_absolute_difference_in_changes_between_members_as_percent_of_their_mean_size": 3.2}}}, {"quantity": "a typical top over the free gas, in eV", "methods_and_checks": ["Plane-wave PAW DFT in VASP 6.6.1, at Γ, in periodic amorphous cells with no surface, which a learned potential quenched or annealed and DFT relaxed. The learned potential PET-MAD searched the bonds, and r²SCAN+rVV10 repeated a few. The other methods are single points at its structures. A molecule H–Y splits across a bond M–X, to give M–Y and X–H. It reacts, with no second one to help it, and energies have no zero-point term. A top is a path's highest saddle, and its barrier counts from the lowest minimum found before it, inside the film. A lowest value is among the few bonds that DFT repeated, and a typical one is a mean over about three near the potential's median. Energies over the free gas include the strain of making room in a cell of fixed volume, which a surface would spare, and which can outweigh the bonds' own energies in a dense film or for a large molecule. At a metal, Y usually ends among several cations, of which M is only one and needn't be the nearest, so a film's different bonds can give much the same products. In a silicate X may have no second Si, so that the reaction there cuts no bridge between two Si. These reactions missed our thin check against measurements: the lowest energies of reaction were about 1.1 eV (530%) too low, the measured ones lay between our lowest and typical ones, and one of three orders was wrong. In small molecules all four functionals put such tops about 0.2 eV (15%) under CCSD(T)'s, so their agreement doesn't bound the error. A typical value is also unsure by about 0.2 eV (11 to 27%), from the choice of bonds. In films with a metal, a harder search moved values by up to 0.4 eV (about half their size), and a large molecule's typical ones by far more."], "members": [{"member": "amorphous As₂Se₃", "note": "It's over 3 bonds. The potential found a path of this reaction's own at only 19 of 32 random bonds.", "r²SCAN+rVV10": 1.61, "r²SCAN": 1.72, "rev-vdW-DF2": 1.39, "PBE0-D3(BJ)": 1.68}, {"member": "amorphous GeSe₂", "note": "It's over 2 bonds.", "r²SCAN+rVV10": 1.77, "r²SCAN": 1.86, "rev-vdW-DF2": 1.51, "PBE0-D3(BJ)": 1.93}], "agreement": {"margin": 0.1, "all methods": {"on_each_member's_sign": {"agree": 2, "disagree": 0}, "on_each_pair's_order": {"agree": 1, "disagree": 0}}, "r²SCAN against r²SCAN+rVV10": {"on_each_member's_sign": {"agree": 2, "disagree": 0}, "on_each_pair's_order": {"agree": 1, "disagree": 0}, "mean_difference": 0.1, "mean_absolute_difference_as_percent_of_the_mean_size": 5.9, "mean_absolute_difference_in_changes_between_members_as_percent_of_their_mean_size": 12.5}, "rev-vdW-DF2 against r²SCAN+rVV10": {"on_each_member's_sign": {"agree": 2, "disagree": 0}, "on_each_pair's_order": {"agree": 1, "disagree": 0}, "mean_difference": -0.24, "mean_absolute_difference_as_percent_of_the_mean_size": 14.2, "mean_absolute_difference_in_changes_between_members_as_percent_of_their_mean_size": 25.0}, "PBE0-D3(BJ) against r²SCAN+rVV10": {"on_each_member's_sign": {"agree": 2, "disagree": 0}, "on_each_pair's_order": {"agree": 1, "disagree": 0}, "mean_difference": 0.115, "mean_absolute_difference_as_percent_of_the_mean_size": 6.8, "mean_absolute_difference_in_changes_between_members_as_percent_of_their_mean_size": 56.3}}}, {"quantity": "a typical barrier, in eV", "methods_and_checks": ["Plane-wave PAW DFT in VASP 6.6.1, at Γ, in periodic amorphous cells with no surface, which a learned potential quenched or annealed and DFT relaxed. The learned potential PET-MAD searched the bonds, and r²SCAN+rVV10 repeated a few. The other methods are single points at its structures. A molecule H–Y splits across a bond M–X, to give M–Y and X–H. It reacts, with no second one to help it, and energies have no zero-point term. A top is a path's highest saddle, and its barrier counts from the lowest minimum found before it, inside the film. A lowest value is among the few bonds that DFT repeated, and a typical one is a mean over about three near the potential's median. Energies over the free gas include the strain of making room in a cell of fixed volume, which a surface would spare, and which can outweigh the bonds' own energies in a dense film or for a large molecule. At a metal, Y usually ends among several cations, of which M is only one and needn't be the nearest, so a film's different bonds can give much the same products. In a silicate X may have no second Si, so that the reaction there cuts no bridge between two Si. These reactions missed our thin check against measurements: the lowest energies of reaction were about 1.1 eV (530%) too low, the measured ones lay between our lowest and typical ones, and one of three orders was wrong. In small molecules all four functionals put such tops about 0.2 eV (15%) under CCSD(T)'s, so their agreement doesn't bound the error. A typical value is also unsure by about 0.2 eV (11 to 27%), from the choice of bonds. In films with a metal, a harder search moved values by up to 0.4 eV (about half their size), and a large molecule's typical ones by far more."], "members": [{"member": "amorphous As₂Se₃", "note": "It's over 3 bonds. The potential found a path of this reaction's own at only 19 of 32 random bonds.", "r²SCAN+rVV10": 1.23, "r²SCAN": 1.25, "rev-vdW-DF2": 0.99, "PBE0-D3(BJ)": 1.43}, {"member": "amorphous GeSe₂", "note": "It's over 2 bonds.", "r²SCAN+rVV10": 1.77, "r²SCAN": 1.78, "rev-vdW-DF2": 1.49, "PBE0-D3(BJ)": 2.0}], "agreement": {"margin": 0.1, "all methods": {"on_each_member's_sign": {"agree": 2, "disagree": 0}, "on_each_pair's_order": {"agree": 1, "disagree": 0}}, "r²SCAN against r²SCAN+rVV10": {"on_each_member's_sign": {"agree": 2, "disagree": 0}, "on_each_pair's_order": {"agree": 1, "disagree": 0}, "mean_difference": 0.015, "mean_absolute_difference_as_percent_of_the_mean_size": 1.0, "mean_absolute_difference_in_changes_between_members_as_percent_of_their_mean_size": 1.9}, "rev-vdW-DF2 against r²SCAN+rVV10": {"on_each_member's_sign": {"agree": 2, "disagree": 0}, "on_each_pair's_order": {"agree": 1, "disagree": 0}, "mean_difference": -0.26, "mean_absolute_difference_as_percent_of_the_mean_size": 17.3, "mean_absolute_difference_in_changes_between_members_as_percent_of_their_mean_size": 7.4}, "PBE0-D3(BJ) against r²SCAN+rVV10": {"on_each_member's_sign": {"agree": 2, "disagree": 0}, "on_each_pair's_order": {"agree": 1, "disagree": 0}, "mean_difference": 0.215, "mean_absolute_difference_as_percent_of_the_mean_size": 14.3, "mean_absolute_difference_in_changes_between_members_as_percent_of_their_mean_size": 5.6}}}, {"quantity": "a typical energy of reaction, in eV", "methods_and_checks": ["Plane-wave PAW DFT in VASP 6.6.1, at Γ, in periodic amorphous cells with no surface, which a learned potential quenched or annealed and DFT relaxed. The learned potential PET-MAD searched the bonds, and r²SCAN+rVV10 repeated a few. The other methods are single points at its structures. A molecule H–Y splits across a bond M–X, to give M–Y and X–H. It reacts, with no second one to help it, and energies have no zero-point term. A top is a path's highest saddle, and its barrier counts from the lowest minimum found before it, inside the film. A lowest value is among the few bonds that DFT repeated, and a typical one is a mean over about three near the potential's median. Energies over the free gas include the strain of making room in a cell of fixed volume, which a surface would spare, and which can outweigh the bonds' own energies in a dense film or for a large molecule. At a metal, Y usually ends among several cations, of which M is only one and needn't be the nearest, so a film's different bonds can give much the same products. In a silicate X may have no second Si, so that the reaction there cuts no bridge between two Si. These reactions missed our thin check against measurements: the lowest energies of reaction were about 1.1 eV (530%) too low, the measured ones lay between our lowest and typical ones, and one of three orders was wrong. In small molecules all four functionals put such tops about 0.2 eV (15%) under CCSD(T)'s, so their agreement doesn't bound the error. A typical value is also unsure by about 0.2 eV (11 to 27%), from the choice of bonds. In films with a metal, a harder search moved values by up to 0.4 eV (about half their size), and a large molecule's typical ones by far more."], "members": [{"member": "amorphous As₂Se₃", "note": "It's over 3 bonds. The potential found a path of this reaction's own at only 19 of 32 random bonds.", "r²SCAN+rVV10": 0.13, "r²SCAN": 0.22, "rev-vdW-DF2": 0.26, "PBE0-D3(BJ)": -0.05}, {"member": "amorphous GeSe₂", "note": "It's over 2 bonds.", "r²SCAN+rVV10": 0.02, "r²SCAN": 0.1, "rev-vdW-DF2": 0.17, "PBE0-D3(BJ)": -0.07}], "agreement": {"margin": 0.1, "all methods": {"on_each_member's_sign": {"agree": 0, "disagree": 0, "too_close_to_tell": 2}, "on_each_pair's_order": {"agree": 0, "disagree": 0, "too_close_to_tell": 1}}, "r²SCAN against r²SCAN+rVV10": {"on_each_member's_sign": {"agree": 1, "disagree": 0, "too_close_to_tell": 1}, "on_each_pair's_order": {"agree": 1, "disagree": 0}, "mean_difference": 0.085, "mean_absolute_difference_as_percent_of_the_mean_size": null, "mean_absolute_difference_in_changes_between_members_as_percent_of_their_mean_size": 9.1}, "rev-vdW-DF2 against r²SCAN+rVV10": {"on_each_member's_sign": {"agree": 1, "disagree": 0, "too_close_to_tell": 1}, "on_each_pair's_order": {"agree": 0, "disagree": 0, "too_close_to_tell": 1}, "mean_difference": 0.14, "mean_absolute_difference_as_percent_of_the_mean_size": null, "mean_absolute_difference_in_changes_between_members_as_percent_of_their_mean_size": 18.2}, "PBE0-D3(BJ) against r²SCAN+rVV10": {"on_each_member's_sign": {"agree": 0, "disagree": 0, "too_close_to_tell": 2}, "on_each_pair's_order": {"agree": 0, "disagree": 0, "too_close_to_tell": 1}, "mean_difference": -0.135, "mean_absolute_difference_as_percent_of_the_mean_size": null, "mean_absolute_difference_in_changes_between_members_as_percent_of_their_mean_size": 81.8}}}]}